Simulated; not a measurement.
{"formula": "Bi2Cu2O2SeS", "space_group": "P4mm", "property": "elastic stiffness", "method": {"name": "r²SCAN, from the stresses under strains of about 1% with the atoms relaxed, at 0 K", "program": "dft", "known_error": "In our tests of r²SCAN on semiconductors and insulators without moments, the bulk modulus was typically 6% from the measured one (167 crystals), and the shear modulus 4%, mostly too high (57)."}, "notes": ["The constants are the independent ones, in Voigt's notation, with x along a and y in the plane of a and b.", "The first three moduli are a polycrystal's, as Hill's means of Reuss's and Voigt's bounds, and they give the sound speeds and the Debye temperature. The hydrostatic bulk modulus is a single crystal's, in the limit of zero pressure. The minimum conductivity is Cahill's estimate of what vibrations alone would carry in the same solid fully disordered, at high temperature, and isn't the crystal's.", "An elastically stable crystal can still have unstable vibrations.", "The values leave out spin–orbit coupling.", "The remaining notes are on the crystal's structure and ground state.", "The ground state's two gaps alone don't show whether spin–orbit coupling has inverted the bands.", "r²SCAN puts Cu's and Ag's filled d levels too high, so such a compound's gap is typically 0.6 to 1.1 eV too narrow, and can close.", "With spin–orbit coupling a gap in r²SCAN is usually too narrow, unless the bands are inverted, so it needn't be nearer the real one than the gap without."], "values": {"bulk_modulus_GPa": 88.2, "shear_modulus_GPa": 35.3, "young_modulus_GPa": 93.5, "poisson_ratio": 0.32, "elastically_stable": true, "elastic_constants_GPa": {"C11": 160, "C12": 65.6, "C13": 62.5, "C33": 109, "C44": 28.3, "C66": 46.3}, "density_g_per_cm3": 8.54, "hydrostatic_bulk_modulus_GPa": 86.5, "bulk_modulus_bounds_GPa": [86.5, 89.9], "shear_modulus_bounds_GPa": [34.3, 36.4], "universal_anisotropy_index": 0.35, "bulk_over_shear_modulus": 2.5, "young_moduli_along_x_y_z_GPa": [117, 117, 73.9], "linear_compressibilities_along_x_y_z_per_TPa": [2.77, 2.77, 6.02], "longitudinal_sound_speed_km_per_s": 3.98, "transverse_sound_speed_km_per_s": 2.03, "mean_sound_speed_km_per_s": 2.28, "debye_temperature_K": 265, "minimum_lattice_thermal_conductivity_W_per_m_K": 0.68}, "structure": {"cell": {"a": 3.891, "c": 8.831}, "sites": [["Bi", "1a", 0, 0, 0], ["Bi", "1b", 0.5, 0.5, 0.2859], ["Cu", "2c", 0.5, 0, 0.6604], ["O", "2c", 0.5, 0, 0.1394], ["Se", "1a", 0, 0, 0.4735], ["S", "1b", 0.5, 0.5, 0.8097]], "relaxed_in": "r²SCAN", "starting_structure": "a calculated one from the Open Quantum Materials Database"}, "ground_state": {"method": "r²SCAN", "program": "dft", "energy_above_hull_meV_per_atom": 0, "magnetic_order": "none"}, "run_times": {"this_property": ["r²SCAN relaxation in a fixed cell for the elastic constants, 4 runs (8 atoms, 384 k-points): from 23 s (5 steps) to 41 s (6 steps) on 16 vCPUs (AMD EPYC), summing to 2.1 min.", "r²SCAN relaxation in a fixed cell for the elastic constants (8 atoms, 384 k-points, 1 step): 19 s on 4 vCPUs (AMD EPYC).", "r²SCAN single point for the elastic constants (8 atoms, 384 k-points): 23 s on 4 vCPUs (AMD EPYC).", "Together these used 37 vCPU-minutes."]}}